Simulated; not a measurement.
{"fragment": "COOH", "formula": "CHO2", "face": "Rh(211)", "about": "Part of a network of reactions for the thermal atomic layer deposition of Rh on itself. The slab was cut from the crystal at rev-vdW-DF2's lattice (a = 3.811 Å), and is 8.4 Å thick, with its lowest 50% of atoms held. It has (111) terraces three atoms wide, between (100) steps. In rev-vdW-DF2's tests of this slab with Cl, CO and an adatom, a finer k-mesh than the energies' moved an energy of adsorption by up to 0.02 eV (1.3%), a wider cell (where the site was the same) by 0.006 eV (0.4%), and more held layers by 0.03 eV (1.7%), where the percentages are of those energies' mean size. The clean slab has no moment in rev-vdW-DF2, but r²SCAN+rVV10 has a magnetic state that is 2 meV an atom lower, which isn't used.", "method": "Plane-wave PAW DFT. rev-vdW-DF2 made the structures and vibrations, from starts that learned potentials proposed, and r²SCAN+rVV10, optB88-vdW and RPBE are single points on those structures. optB88-vdW is close kin to rev-vdW-DF2, so their agreement shows little, and RPBE has no dispersion, so it binds large fragments too weakly. A star marks what is adsorbed. Each fragment is alone in its cell on a clean face, where a film that grows is crowded and rough. Energies are electronic, with no zero-point energy unless they say so. The slab is Rh72, with its lowest 36 atoms held, in a cell of 1.07 nm² by 25 Å, with a dipole correction. Its k-mesh is 2×2 shifted for structures and 3×3 for energies, which are extrapolated from a Gaussian smearing of 0.2 eV. Each energy had a search for lower electronic states. rev-vdW-DF2's also tested for a magnet, and the other methods have spin only where it found one. Free molecules and solids were relaxed in rev-vdW-DF2 too, in cells and meshes of their own, and each method has one cutoff for them and the slab. Atoms count as bonded within 1.22 times the sum of their covalent radii plus 0.1 Å, and hollows of different stacking aren't told apart. Wavenumbers are with the slab held still, so by the reduced mass the stretch of a bond to one of its atoms is too low, by up to about half where that atom is much the lighter.", "search": "The learned potential PET-MAD relaxed 112 starts, which were made by docking it at random sites. It then tried 64 changes to the lowest. Another learned potential relaxed 144 more starts. DFT relaxed 5 of the proposed structures.", "known_errors": ["Against 9 binding energies of H, O and small molecules on Ru, Rh and Ir, derived from measurements, the mean absolute error was 0.33 eV (29% of the mean size) in rev-vdW-DF2, 0.49 (43%) in r²SCAN+rVV10, 0.33 (29%) in optB88-vdW and 0.29 (25%) in RPBE. In rev-vdW-DF2, all of them were too strong. RPBE's error is mostly that of NH₃ and two alkanes, which it binds too weakly or not at all. In rev-vdW-DF2, 7 differences between them of over 0.2 eV (0.61 on average) were 25% off, and 100% had the right sign. So rev-vdW-DF2 missed our pass mark (0.2 eV and 25%, with differences under 50% off and 85% right in sign). Trends between faces are barely tested. No measured case had a halogen, a precursor or a large ligand, or was on Mo or a compound.", "A random 75 early fragments were searched again, about three times as hard and from another seed. In rev-vdW-DF2 that found a state over 0.1 eV lower (3% of a mean formation energy) in 6 of them, by at most 0.8 eV. The larger ones among them had had about 50 to 65 starts on PET-MAD, where later ones have 112."], "first_starts_that_became_something_else_on_PET-MAD": {"CO2* + H*": 8, "CO* + OH*": 2}, "formation_energy_eV": {"reaction": "2 H2O(g) + CH4(g) → COOH* + 3.5 H2(g)", "rev-vdW-DF2": 0.97, "r²SCAN+rVV10": 1.05, "optB88-vdW": 0.89, "RPBE": 1.69, "range": "0.80 eV, 70% of their mean size (0.16 eV without RPBE)", "signs": "agree"}, "in_rev-vdW-DF2": {"bonded": "O to 1 Rh; C to 1 Rh", "bonds_to_the_slab_Å": {"O1–Rh(s)": [2.11], "C2–Rh(s)": [1.97]}, "own_bonds_Å": {"O1–C2": 1.26, "C2–O3": 1.34, "O3–H4": 0.98}, "bader_charge_e": -0.26, "bader_charges_e": {"O1": -1.06, "C2": 1.29, "O3": -1.06, "H4": 0.57}, "work_function_eV": {"clean": 5.15, "with_it": 5.33}, "d_band_centre_of_the_bonded_atoms_when_clean_eV": -1.59, "largest_move_of_a_slab_atom_Å": 0.06, "wavenumbers_cm-1": "31 97 148 245 347 461 578 703 1115 1222 1456 3567", "poses_and_their_eV_above_it_on_the_structures_mesh": [["O to 1 Rh; C to 1 Rh", 0.0], ["O to 1 Rh; C to 1 Rh", 0.12], ["O to 1 Rh; C to 2 Rh", 0.25], ["C to 1 Rh", 0.38]], "structure_Å": "O1 0.00 0.00 2.03; C2 -0.97 0.78 1.87; O3 -1.45 1.37 2.97; H4 -2.19 1.95 2.70; Rh(s) 0.43 -0.60 0.05; Rh(s) -1.68 1.09 0.06"}, "run_times": ["a search for a fragment's poses with the learned potential PET-MAD (76 atoms): 368 s on 16 vCPUs (AMD EPYC).", "relaxations with a learned potential, and not DFT (76 atoms): 25 s on one shared H100.", "rev-vdW-DF2 relaxation of a slab, 6 runs (72 to 76 atoms): 34 to 211 s each on 16 vCPUs (AMD EPYC, Intel Xeon).", "rev-vdW-DF2 single point on a slab, with a search for lower electronic states, 3 runs (72 to 76 atoms): 25 to 1,124 s each on 16 vCPUs (AMD EPYC, Intel Xeon).", "r²SCAN+rVV10 single point on a slab, with a search for lower electronic states, 2 runs (72 to 76 atoms): 122 to 290 s each on 16 vCPUs (AMD EPYC).", "optB88-vdW single point on a slab, with a search for lower electronic states, 2 runs (72 to 76 atoms): 38 to 173 s each on 16 vCPUs (AMD EPYC, Intel Xeon).", "RPBE single point on a slab, with a search for lower electronic states, 2 runs (72 to 76 atoms): 29 to 50 s each on 16 vCPUs (AMD EPYC).", "rev-vdW-DF2 force constants of an adsorbate by finite differences in the DFT code (76 atoms): 366 s on 16 vCPUs (AMD EPYC)."]}